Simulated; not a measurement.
{"material": "Fm-3m BaF₂(111) on Pm-3m RuAl(111)", "what": "A dielectric film's permittivity, and the inverse capacitance of its ideal interface, calculated in r²SCAN+rVV10", "check_against_measurements": "The interface capacitance from this method failed its check against measurements, so it is only an ideal, abrupt interface's and shouldn't be taken for a real device's. On six measured capacitors it did worse than guessing, being about 60 m²/F too low for two of amorphous Al₂O₃, for which sapphire stood in, and from 7 too low to 9 too high for the others. The permittivities were far better than guessing, but also missed the bars that were set beforehand: the static one through a few crystals with soft modes, and the electronic one narrowly.", "cell": {"method": "Both lattices are from r²SCAN+rVV10 in VASP, and the electrode is strained to fit the film. This is the pair's smallest fit, whose faces needn't be those that would grow. The learned potential PET-MAD, with D3's dispersion, relaxed 32 placings and chose the endings and how the two lie. r²SCAN+rVV10 in our DFT code then relaxed the stack to 0.01 eV/Å, within any symmetry that it nearly had, and with the electrode's last 3 Å held where that potential left it. The DFT runs have no spin. It wasn't searched for unstable modes, and nothing tests whether the two would react.", "film": {"bulk_lattice_lengths_A": [6.155, 6.155, 6.155], "atoms": 18, "thickness_between_outer_atoms_A": 19.4, "plane_at_the_interface_before_relaxing": "1 F"}, "electrode": {"bulk_lattice_lengths_A": [2.979, 2.979, 2.979], "atoms": 12, "thickness_between_outer_atoms_A": 8.9, "plane_at_the_interface_before_relaxing": "1 Al", "strain_in_the_plane": "+3.3% and +3.3%"}, "shortest_distance_across": "1.87 Å, from the electrode's Al to the film's F"}, "definitions": "The permittivity is along the film's normal. For a film of thickness t, 1/C per area is t/(ε ε₀) plus this one interface's inverse capacitance, and a capacitor's other interface adds its own. t counts from where the film would begin if all its atoms had the density of its middle, and each Å by which that plane is moved into the film adds 11.29/ε m²/F. A negative value only means that the film acts thinner than t. The added oxide thickness is the same quantity in Å of SiO₂. The electrode's imperfect screening is included. A small part of that, the Fermi level's rise within its bands, was worked out from its levels outside the program. Here t counts from 0.89 Å above the electrode's highest atom. Our DFT code's own output counts t from the input's dielectric_boundary, midway between the two sides, and lacks that small part, so it prints another value.", "with_relaxed_ions": {"method": "r²SCAN+rVV10, on 7×7 k-points with 0.15 eV of Gaussian smearing. A charged sheet over the film draws in 3×10¹² electrons per cm², and the values come from a straight line through the potential's change in the film. The ions relax in its field, at 0 K, with the film free along its normal and in shear but clamped in its plane. Constant forces cancel those that the first relaxation left.", "program": "Our DFT code (PAW, 500 eV)", "known_error": "The permittivity was a median of 4% from measurements at room temperature, on 39 crystals, but four of the five measured above 30 came out 18 to 110% too high. The inverse capacitance failed its check, and in trials on about 40 stacks a thicker film, a tighter relaxation or an electrode's finer k-mesh moved it by up to 0.8 m²/F, but for one that then fell into another structure.", "errors_from_the_lines_bend_and_any_leak_alone": {"permittivity": 0.01, "inverse_capacitance_m2_per_F": 0.02}, "static_permittivity": 7.4, "inverse_interface_capacitance_m2_per_F": -1.0, "added_oxide_thickness_A": -0.3}, "with_frozen_ions": {"method": "r²SCAN+rVV10, on 7×7 k-points with 0.15 eV of Gaussian smearing. A charged sheet over the film draws in 3×10¹² electrons per cm², and the values come from a straight line through the potential's change in the film. The ions are frozen.", "program": "Our DFT code (PAW, 500 eV)", "known_error": "The permittivity was 5% too high on average, against 36 measured crystals. This inverse capacitance wasn't compared with measurements. A k-mesh twice as fine moved it by up to 0.3 m²/F on ten electrodes. VASP repeated it within 0.5 on five of the six stacks that had a value in both codes.", "errors_from_the_lines_bend_and_any_leak_alone": {"permittivity": 0.004, "inverse_capacitance_m2_per_F": 0.09}, "electronic_permittivity": 2.3, "inverse_interface_capacitance_m2_per_F": -2.8, "added_oxide_thickness_A": -1.0}, "bulk_crystal": {"method": "The dielectric response of the film's bulk crystal in r²SCAN+rVV10, along the film's normal, at 0 K and in a fixed cell", "program": "our DFT code", "known_error": "Against measurements, the electronic value was 5% too high on average (41 crystals). The static one was a median of 5% off (43), but up to 60% too high where a mode is soft, and over three times too high in rutile.", "pressure_at_this_lattice_GPa": 0.2, "static_permittivity": 7.33, "electronic_permittivity": 2.3}, "structure": {"about": "As relaxed above. The first 18 atoms are the film's.", "cell_in_the_plane_A": [[4.352, 0.0], [-2.176, 3.769]], "symbols": "F Ba F F Ba F F Ba F F Ba F F Ba F F Ba F Ru Al Ru Al Ru Al Ru Al Ru Al Ru Al", "positions_A": "2.18 3.77 36.13; 2.18 1.26 35.33; 0.00 2.51 34.42; 2.18 1.26 32.69; 0.00 2.51 31.78; 0.00 0.00 30.89; 0.00 2.51 29.11; 0.00 0.00 28.21; 2.18 1.26 27.32; 0.00 0.00 25.55; 2.18 1.26 24.65; 0.00 2.51 23.76; 2.18 1.26 21.98; 0.00 2.51 21.09; 4.35 0.00 20.20; 0.00 2.51 18.42; 4.35 0.00 17.53; 2.18 1.26 16.73; 0.00 2.51 6.00; 0.00 0.00 6.61; 2.18 1.26 7.32; 0.00 2.51 8.36; 0.00 0.00 9.13; 2.18 1.26 9.92; 0.00 2.51 10.84; 0.00 0.00 11.64; 2.18 1.26 12.47; 0.00 2.51 13.40; 0.00 0.00 14.12; 2.18 1.26 14.86"}, "run_times": ["structure search with the learned potential PET-MAD and D3 (30 atoms): 105 s on 16 vCPUs (AMD EPYC).", "r²SCAN+rVV10 relaxation of the stack in our DFT code (30 atoms): 43 s on 16 vCPUs (AMD EPYC).", "r²SCAN+rVV10 gating of the stack with frozen ions in our DFT code (30 atoms): 60 s on 16 vCPUs (AMD EPYC).", "r²SCAN+rVV10 gating of the stack with relaxed ions in our DFT code (30 atoms): 171 s on 16 vCPUs (AMD EPYC).", "r²SCAN+rVV10 dielectric response of the bulk crystal in our DFT code (3 atoms): 16 s on 16 vCPUs (AMD EPYC)."]}